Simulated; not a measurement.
{"formula": "Cu2Te2O5Cl2", "space_group": "P-4", "property": "refractive index and optical absorption", "method": {"name": "r²SCAN by independent particles, moved to HSE06's gap, without excitons, local fields, phonons or spin–orbit coupling", "program": "dft", "known_error": "We have no test on magnets, and in our tests on 54 other crystals with direct gaps over 1.2 eV, it missed the refractive index measured below the gap by 3% on average."}, "notes": ["The onsets share the error of HSE06's gap. In our tests on nine magnetic oxides of copper, HSE06's gap was always wider than the measured one, by 1.4 eV on average.", "The remaining notes are on the crystal's structure and ground state.", "r²SCAN can choose the wrong magnetic order, or give one to a crystal that really has none."], "caution": "Some of these results are doubtful; see the notes after them.", "values": {"refractive_index_at_long_wavelengths": 1.99, "electronic_permittivity": 3.95, "refractive_index_at_589_nm": 2.05, "refractive_index_at_589_nm_by_polarisation": {"across c": 2.0, "along c": 2.14}, "birefringence_at_long_wavelengths": 0.122, "birefringence_at_589_nm": 0.14, "abbe_number": 21, "onset_of_direct_absorption_at_1_per_μm_eV": 3.48, "onset_above_band_gap_eV": 0.07, "onset_of_direct_absorption_at_10_per_μm_eV": 3.65, "direct_absorption_at_589_nm_per_μm": 0, "efficiency_of_an_ideal_solar_cell_0.5_μm_thick_by_direct_absorption_percent": 1.3}, "structure": {"cell": {"a": 7.695, "c": 6.322}, "sites": [["Cu", "4h", 0.0419, 0.2286, 0.1543], ["Te", "4h", 0.1454, 0.3256, 0.6391], ["Cl", "4h", 0.2698, 0.4044, 0.1845], ["O", "2g", 0, 0.5, 0.7733], ["O", "4h", 0.0302, 0.7331, 0.4442], ["O", "4h", 0.0799, 0.1678, 0.8579]], "relaxed_in": "r²SCAN", "starting_structure": "a measured one from the Crystallography Open Database"}, "ground_state": {"method": "r²SCAN", "program": "dft", "energy_above_hull_meV_per_atom": 0, "magnetic_order": "antiferromagnetic"}, "notes_on_the_results": {"notes": ["Every transition is moved up by 1.94 eV, which makes the least direct gap 3.48 eV, as in HSE06. The band gap in HSE06 is 3.41 eV, and without phonons nothing is absorbed between the two.", "The transition across r²SCAN's least direct gap is weak: its Kane energy 2|p|²/m is 0.02 eV, as a mean over polarisations (0.01 across c and 0.05 along c). The first transition at that point whose mean Kane energy is 1 eV or more lies 2.45 eV higher.", "Up to 10 eV, the mean ε₂, smoothed, has peaks of 1.3 at 3.7 eV, 4.2 at 6.2 eV and 4.6 at 7.8 eV.", "The shift exceeds the gap that it corrects, so the strength of the absorption near the edge is uncertain. Where that absorption is strong, the index is uncertain too, even at long wavelengths. In a magnet one shift for all transitions is crude, and those within an ion's own shell, which colour many such crystals, are missing. Local fields, which are strong in a molecule or a molecular ion, would lower the index most along its bonds, and can halve the birefringence. If p, d or f levels of Te form a band edge, spin–orbit coupling mixes them, which can brighten a weak or forbidden transition, though not one that parity forbids.", "The remaining notes are on the crystal's structure and ground state.", "Without a U, the gap in r²SCAN of a compound with moments on an open d shell can be several times too narrow."]}, "run_times": {"this_property": ["HSE06 single point with band energies (44 atoms, 2×2×2 k-mesh, bands at 2 k-points, spin-polarised): 1.8 min on 32 vCPUs (AMD EPYC).", "r²SCAN single point with independent-particle optics, 2 runs (44 atoms, 4×4×4 k-mesh, spin-polarised): 2.7 min (1 k-point for the optics, 66 empty bands) and 39 min (150 empty bands) on 16 vCPUs (AMD EPYC).", "Together these used 12 vCPU-hours."]}}